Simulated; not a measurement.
{"formula": "Ba2YMn2F11", "space_group": "P3_2", "property": "effective masses", "method": {"name": "r²SCAN+U without spin–orbit coupling or phonons, as the bare bands' conductivity masses, averaged over each edge's carriers at 300 K", "program": "The DFT code and BoltzTraP2 26.3.1"}, "notes": ["A carrier's mass is the harmonic mean over directions.", "The distance to the next band is the least at one k-point, among the states within 0.1 eV of the edge.", "A density-of-states mass is that of one band with both spins which would hold as many carriers.", "The moments are held in their order, which a real crystal may have lost at 300 K. Another order, even of nearly the same energy, can halve or double a heavy mass.", "Values are capped at 50 mₑ. A heavier mass is only rough, and the interpolation's noise can make it far too light.", "These masses can depend strongly on the U, and with the same U two codes differed by a quarter in one of our tests. Real carriers in such a crystal may hop as small polarons, which are left out.", "The remaining notes are on the crystal's structure and ground state.", "In our tests on five chlorides and bromides, the gap in r²SCAN with a U was up to 1.5 eV too narrow. We have tested no fluoride, whose gap may be several eV too narrow.", "r²SCAN+U can choose the wrong magnetic order, or give one to a crystal that really has none."], "caution": "Some of these results are doubtful; see the notes after them.", "values": {"electron_mass_mₑ": 0.61, "electron_masses_by_direction_mₑ": {"in the ab plane": 0.6, "along c": 0.62}, "electron_density_of_states_mass_mₑ": 0.43, "effective_density_of_conduction_states_at_300_K_per_cm3": 7e+18, "conduction_bottom_at": "Γ", "distance_to_the_next_conduction_band_of_its_spin_eV": 0.53, "distance_to_the_conduction_bottom_of_the_other_spin_eV": 0.04, "hole_mass_mₑ": "over 50", "hole_masses_by_direction_mₑ": {"in the ab plane": "over 50", "along c": 30}, "hole_density_of_states_mass_mₑ": 12, "effective_density_of_valence_states_at_300_K_per_cm3": 1.1e+21, "valence_top_at": "Γ", "distance_to_the_next_valence_band_of_its_spin_eV": 0.0, "distance_to_the_valence_top_of_the_other_spin_eV": 0.3}, "structure": {"cell": {"a": 7.866, "c": 13.421}, "sites": [["Ba", "3a", 0.0183, 0.1498, 0], ["Ba", "3a", 0.211, 0.4985, 0.5311], ["Y", "3a", 0.566, 0.2212, 0.0924], ["Mn", "3a", 0.0648, 0.7307, 0.098], ["Mn", "3a", 0.3999, 0.0478, 0.5876], ["F", "3a", -0.0069, 0.6486, 0.7296], ["F", "3a", 0.0946, 0.6516, 0.2434], ["F", "3a", 0.1754, 0.3144, 0.1978], ["F", "3a", 0.1179, 0.0547, 0.8163], ["F", "3a", 0.2706, 0.6693, 0.0469], ["F", "3a", 0.2868, 0.0426, 0.0143], ["F", "3a", 0.2791, 0.2199, 0.6231], ["F", "3a", 0.3762, -0.0062, 0.1953], ["F", "3a", 0.5004, 0.1079, 0.4324], ["F", "3a", 0.4941, 0.0761, 0.7389], ["F", "3a", 0.6457, 0.3054, 0.9208]], "relaxed_in": "r²SCAN+U (U = 1.7 eV on Mn)", "starting_structure": "a calculated one from the Materials Project"}, "ground_state": {"method": "r²SCAN+U", "program": "dft", "energy_above_hull_meV_per_atom": 62, "magnetic_order": "ferrimagnetic"}, "notes_on_the_results": {"notes": ["Holes, whose edge lies at Γ: 190 mₑ in the ab plane and 29.5 along c, with a harmonic mean of 68. Their density-of-states mass, that of one band with both spins which would hold as many carriers as all their valleys do, is 12.2 mₑ. At the edge's own wavevector, the next band of its spin lies 0.09 eV lower. Among the states within 0.1 eV of the edge, that vertical distance falls to zero. The other spin's edge lies about 0.30 eV lower.", "The interpolation failed our checks on a uniform k-mesh of 75 points, so these masses are from one of 243, with any finer points near the band edges.", "The remaining notes are on the crystal's structure and ground state.", "The crystal's relaxation moved far from the starting structure.", "Its opposed Mn moments are equal, as in an antiferromagnet, and it counts as ferrimagnetic only because no symmetry relates their sites."], "on_the_method": {"known_error": "We have no test on magnets or on bands as narrow as its holes', whose masses depend strongly on the functional and the U, and whose real carriers often hop as small polarons."}}, "run_times": {"this_property": ["r²SCAN+U single point with band energies, 17 runs (48 atoms, 72 k-points, spin-polarised): from 94 s (bands at 44 k-points) to 12 min (bands at 242 k-points) on 16 vCPUs, summing to 76 min.", "BoltzTraP2, band interpolation and Boltzmann transport, 2 runs (48 atoms, 10 bands): 8 s (211 irreducible k-points) and 24 s (470 irreducible k-points) on 4 vCPUs.", "Together these used 20 vCPU-hours."]}}